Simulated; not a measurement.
{"formula": "CaNi2Si2", "space_group": "P4/nmm", "property": "Bader charges", "method": {"name": "r²SCAN, with Bader's analysis of the density", "program": "our DFT code", "known_error": "In our tests on over 100 crystals, our DFT code's and VASP's mean charges of an element differed by 0.01 e in the median, and by about 0.3 e at most, in perchlorates, where our DFT code's match a calculation with all the electrons."}, "notes": ["Sites are numbered by element in the order of the structure's list, and are given only where an element's atoms differ by 0.05 e or more.", "A Bader charge is not an oxidation state: in a salt it's usually smaller, and in an alloy it also counts how the atoms share the space.", "Our own script averages the atoms' charges, and gives any maximum of the density on a bond between two like atoms of a non-metal or metalloid to those atoms.", "Electrons between the atoms, as in an electride, count as an atom's unless the density has a maximum there."], "caution": "The crystal's structure or ground state is in some doubt; see the notes after the results.", "structure": {"origin_choice": 2, "cell": {"a": 3.944, "c": 9.596}, "sites": [["Ca", "2c", 0.25, 0.25, 0.2507], ["Ni", "2a", 0.75, 0.25, 0], ["Ni", "2c", 0.25, 0.25, 0.6279], ["Si", "2b", 0.75, 0.25, 0.5], ["Si", "2c", 0.25, 0.25, 0.8754]], "relaxed_in": "r²SCAN", "starting_structure": "a calculated one from the Alexandria database"}, "values": {"mean_charges_e": {"Ca": 1.37, "Ni": -0.71, "Si": 0.02}, "charges_of_unlike_sites_e": {"Ni1": -0.55, "Ni2": -0.88, "Si1": 0.13, "Si2": -0.08}, "mean_basin_volumes_Å3": {"Ca": 12.3, "Ni": 15.3, "Si": 15.9}}, "ground_state": {"method": "r²SCAN", "program": "our DFT code", "energy_above_hull_meV_per_atom": 20, "magnetic_order": "none"}, "notes_on_the_results": {"notes": ["The remaining notes are on the crystal's structure and ground state.", "The crystal lies 20 meV per atom above another structure of this formula, one from the Materials Project in space group I4/mmm."]}, "run_times": {"this_property": ["Our DFT code, r²SCAN single point with Bader charges (10 atoms, 588 k-points): 55 s on 4 vCPUs (Intel Xeon)."]}}